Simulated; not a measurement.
{"formula": "CaPdIrO6", "space_group": "P-31c", "property": "band gap and magnetic moments under pressure", "method": {"name": "r²SCAN, from cells of slightly less and more volume with the shape and atoms relaxed, at 0 K", "program": "dft", "known_error": "In our tests of r²SCAN on nine mostly stiff crystals without moments, the gap's dE/d ln V was on average 1.0 eV from the measured one and its dE/dP 7 meV per GPa, though a soft crystal's error per GPa can be many times that, and those tests say nothing of a magnet's slopes."}, "notes": ["The slopes leave out spin–orbit coupling, which can change them.", "The remaining notes are on the crystal's structure and ground state.", "The magnetic orders were compared without spin–orbit coupling, which is strong on Ir, and can change which is lowest.", "r²SCAN can choose the wrong magnetic order, or give one to a crystal that really has none."], "caution": "Some of these results are doubtful; see the notes after them.", "values": {"gap_slope_with_pressure_meV_per_GPa": -0.6, "gap_slope_with_log_volume_eV": 0.06, "least_direct_gap_slope_with_log_volume_eV": -0.06, "log_moment_slope_with_log_volume": 0.18, "hydrostatic_bulk_modulus_GPa": 98.8}, "structure": {"cell": {"a": 5.168, "c": 9.963}, "sites": [["Ca", "2b", 0, 0, 0], ["Pd", "2c", "1/3", "2/3", 0.25], ["Ir", "2d", "2/3", "1/3", 0.25], ["O", "12i", 0.0092, 0.3691, 0.6434]], "relaxed_in": "r²SCAN", "starting_structure": "a calculated one from the Alexandria database"}, "ground_state": {"method": "r²SCAN", "program": "dft", "energy_above_hull_meV_per_atom": 14, "band_gap_eV": 0.79, "band_gap_with_spin_orbit_eV": 0.71, "magnetic_order": "antiferromagnetic"}, "notes_on_the_results": {"notes": ["With 2% less and more volume (steps of 0.02 in ln V), and the shape and atoms relaxed, in the same magnetic order, the pressure changes by +2.06 and −1.89 GPa, which is a bulk modulus of 98.8 GPa. Each 1% of volume changes a by 0.13% and c by 0.73%.", "The r²SCAN gap changes by −2 meV when squeezed and by +1 meV when stretched, so dE/d ln V is 0.06 eV and dE/dP is −0.6 meV per GPa.", "The least direct gap changes by +1 meV when squeezed and by −1 meV when stretched, so its dE/d ln V is −0.06 eV and its dE/dP is 0.6 meV per GPa.", "The integral of the spin density's size, which is 0.34 μB per atom, changes by −0.38% when squeezed and by +0.34% when stretched, so d ln m/d ln V is 0.18.", "A slope of under 1 eV in the volume is within the method's error, so even its sign is unsure.", "The remaining notes are on the crystal's structure and ground state.", "Without a U, the gap in r²SCAN of a compound with moments on an open d shell can be several times too narrow."]}, "run_times": {"this_property": ["r²SCAN relaxation in a fixed cell, 5 runs (18 atoms, 196 k-points, spin-polarised): from 19 s (2 steps) to 43 s (4 steps) on 16 vCPUs (AMD EPYC), summing to 2.6 min.", "r²SCAN single point with band energies, 3 runs (18 atoms, 196 k-points, bands at 30 k-points, spin-polarised): 21 to 26 s each on 16 vCPUs (AMD EPYC), summing to 69 s.", "Together these used 59 vCPU-minutes."]}}